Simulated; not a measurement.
{"material": "amorphous Hf₇₈Al₂₂ oxide", "nominal_atomic_percent": {"Al": 7.61, "Hf": 26.99, "O": 65.4}, "how_its_cells_were_made": "The learned potential PET-MAD-S 1.6 cooled 6 melts of about 103 atoms (starting temperature 4100 to 4500 K) at 90 to 99 K/ps, with its pressure corrected to DFT's, to 45% of their starting temperature, and then to 300 K in a few ps. VASP, in r²SCAN+rVV10 without spin, then relaxed each glass's atoms and volume at 0 K. Springs kept the hot anions from pairing. So fast a quench leaves more disorder than a real glass has, and the composition may really crystallise or unmix.", "cell": "Number 6 of 6. One cell's values scatter about the glass's.", "atoms_in_the_cell": {"Al": 8, "Hf": 28, "O": 68}, "structure": {"method": "A learned potential's quench, last relaxed in r²SCAN+rVV10 by our DFT code.", "cubic_cell_side_angstrom": 10.78, "positions_angstrom": {"Al": [[8.53, 2.96, 1.56], [4.28, 8.35, 8.23], [5.44, 10.69, 6.25], [2.48, 2.52, 1.42], [6.39, 5.61, 4.53], [8.21, 4.28, 9.86], [9.32, 6.84, 9.64], [3.73, 6.43, 5.34]], "Hf": [[0.82, 0.01, 2.33], [7.72, 0.19, 1.86], [2.52, 3.78, 8.88], [10.47, 9.33, 8.22], [10.34, 1.75, 10.08], [5.45, 2.07, 3.47], [10.2, 3.88, 7.53], [5.38, 3.4, 0.02], [3.81, 5.21, 2.47], [8.14, 1.39, 7.52], [7.15, 7.7, 6.84], [8.9, 9.74, 4.91], [9.53, 6.5, 4.57], [5.73, 8.72, 3.47], [3.12, 2.24, 6.27], [2.54, 10.67, 8.71], [7.45, 9.27, 9.68], [8.38, 3.04, 4.63], [1.83, 7.21, 10.44], [1.13, 4.42, 4.96], [2.68, 9.28, 5.81], [4.5, 10.77, 1.14], [6.94, 6.03, 1.4], [2.5, 8.12, 2.96], [9.84, 8.15, 1.75], [10.74, 4.85, 1.75], [0.22, 1.19, 5.63], [6.11, 4.09, 7.05]], "O": [[8.7, 8.29, 0.06], [10.13, 8.35, 3.75], [1.78, 4.09, 1.92], [3.33, 3.03, 10.65], [1.6, 9.11, 7.59], [0.57, 10.75, 9.44], [1.11, 8.84, 1.51], [6.55, 10.2, 0.42], [2.96, 5.0, 4.48], [10.34, 1.72, 7.5], [8.75, 6.42, 2.42], [1.6, 3.91, 6.94], [8.69, 10.64, 8.87], [9.65, 3.83, 0.37], [7.78, 9.44, 3.22], [4.03, 9.11, 2.18], [4.59, 1.31, 5.25], [0.79, 1.69, 1.0], [10.34, 0.45, 3.86], [5.93, 5.06, 2.96], [7.55, 2.02, 2.93], [3.92, 7.46, 6.79], [8.76, 2.69, 9.1], [8.07, 5.11, 4.74], [1.79, 2.45, 4.75], [8.73, 1.46, 0.66], [1.9, 9.86, 3.88], [5.13, 5.32, 5.69], [9.71, 10.18, 1.61], [8.62, 8.06, 8.36], [7.23, 3.87, 0.82], [5.59, 1.76, 1.18], [6.96, 5.85, 7.36], [4.12, 10.01, 7.44], [4.56, 9.49, 5.03], [6.21, 1.14, 7.38], [7.02, 9.74, 6.04], [5.78, 0.08, 2.99], [3.8, 0.13, 10.15], [8.57, 1.08, 5.51], [4.16, 3.64, 7.51], [7.84, 6.0, 10.37], [0.63, 3.27, 9.28], [4.95, 5.22, 0.69], [2.21, 7.52, 4.93], [2.7, 1.78, 8.23], [2.36, 5.64, 9.51], [10.3, 10.09, 6.35], [10.28, 3.13, 5.38], [6.42, 3.81, 9.13], [3.18, 8.42, 9.59], [6.02, 8.42, 8.54], [9.48, 5.23, 8.79], [2.04, 0.47, 6.29], [2.58, 6.61, 1.54], [8.92, 7.9, 5.88], [6.23, 7.75, 1.77], [8.14, 3.36, 6.8], [0.16, 7.7, 9.31], [9.49, 3.62, 2.9], [0.36, 5.73, 3.55], [10.72, 6.54, 0.66], [6.34, 3.15, 4.97], [6.61, 7.35, 4.79], [4.0, 3.16, 2.59], [4.25, 7.0, 3.63], [10.52, 5.51, 6.08], [2.87, 0.86, 2.0]]}}, "density": {"method": "The volume that VASP's r²SCAN+rVV10 gave after the learned potential's quench.", "known_error": "It was 4% from the measured density (root mean square) in 45 oxide glasses and dense films.", "g_per_cm3": 8.35}, "thermal_conductivity": {"method": "Calculated by the harmonic theory of Allen and Feldman, in r²SCAN+rVV10 without spin, by our plane-wave PAW DFT code. That relaxed the cell's atoms again at its volume, to 0.003 eV/Å, and found its force constants by perturbation theory, at 500 eV and Γ. They were interpolated to 4×4×4 wavevectors, with the long-ranged forces of the Born charges. A mode's diffusivity sums its couplings to the others by the heat flux, and we gave that sum's delta function a Gaussian's standard deviation of 1.2 meV, which is four spacings of the lower half of the modes. The modes have Bose–Einstein statistics, and the structure is frozen at every temperature. Anharmonicity, the long free paths of sound waves, any electrons' heat and a film's interfaces are left out.", "known_error": "It usually reads low, and it failed its check on films. For about 55 bulk oxide glasses at room temperature, it gave a median 0.8 of the measured value, and 0.65 to 1.1 for eight in ten. About a quarter of those were measured as diffusivities, which we multiplied by our own heat capacities. For 19 oxide and nitride films the median was 0.8 too, but that range was 0.5 to 1.6, and it predicted the changes between one laboratory's films no better than assuming none. In–Zn and In–Ga–Zn oxides read 0.45 to 0.75, and no oxide of Hf or Zr could be checked. Other temperatures are nearly unchecked, and the cold values can be much lower still, as Si₃N₄'s was at 100 K.", "at_300_k_w_per_m_k": 0.825, "along_x_y_and_z_at_300_k_w_per_m_k": [0.827, 0.856, 0.791], "by_temperature_w_per_m_k": {"100 K": 0.385, "150 K": 0.541, "200 K": 0.665, "250 K": 0.757, "300 K": 0.825, "400 K": 0.911, "500 K": 0.96, "600 K": 0.99}}, "dielectric_response": {"method": "Perturbation theory in r²SCAN+rVV10 by our DFT code, on a shifted 2×2×2 mesh, with the ions' part from the harmonic modes at Γ. One soft mode can dominate that part in a cell.", "known_error": "These weren't themselves checked against measurements. In 356 oxide cells both constants were a median 2% above those of a method in VASP, whose static constant erred by about 25% against measured oxides. That one was 1.6 to 1.8 times too high for five of nine films with much La or Zr, and only 0.4 to 0.6 of the four highest measured constants, those of Nb₂O₅, SrTa₂O₆, LaLuO₃ and a bismuth borate.", "electronic_dielectric_constant": 4.07, "static_dielectric_constant": 16.0, "mean_born_charges_e": {"Al": 3.03, "Hf": 4.9, "O": -2.38}}, "run_times": ["r²SCAN+rVV10 relaxation, perturbation theory with a field and Allen–Feldman sums in our DFT code (104 atoms): 803 s on 16 vCPUs (AMD EPYC)."]}